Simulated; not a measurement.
{"series": "Ions by the loss of X from Hf(NMe2)X2, in the gas", "what_changes": "the ligand X", "about": "These values are gathered from the members' own records, and the series may have further members that aren't given here. A pair of members is compared in the methods that have both. The methods disagree on it if two put it in opposite orders, each by more than any stated margin, and it's otherwise too close to tell if one is within that margin. Signs are counted likewise. A percentage is null where the mean size is within the margin. Agreement between methods doesn't show that they're right.", "quantities": [{"quantity": "the threshold at 0 K of dissociative attachment, with the electron on what is lost, in eV", "methods_and_checks": ["A threshold is the least energy that an electron has to bring for the parts at rest, with no barrier or resonance calculated, and a negative one means that the step gives out energy. Single points in PySCF, in a triple-zeta basis with diffuse functions (quadruple zeta for CCSD(T)), on ωB97X-D3(BJ) structures, with a shared spin–orbit shift and, unless the value is vertical, zero-point energy. A member may never have been made. Each ion has the lowest form that any start reached. Other isomers weren't searched for, and may lie lower. Thresholds of attachment aren't checked against measurements."], "members": [{"member": "e⁻ + HfF2(NMe2) → HfF(NMe2) + F⁻ (X = F)", "ωB97M-V": 3.35, "PBE0-D3(BJ)": 3.57, "r²SCAN-D4": 3.93, "B2GP-PLYP-D3(BJ)": 3.39, "CCSD(T)": 3.28}, {"member": "e⁻ + HfCl2(NMe2) → HfCl(NMe2) + Cl⁻ (X = Cl)", "ωB97M-V": 1.58, "PBE0-D3(BJ)": 1.83, "r²SCAN-D4": 1.92, "B2GP-PLYP-D3(BJ)": 1.71, "CCSD(T)": 1.56}, {"member": "e⁻ + Hf(NH2)2(NMe2) → Hf(NH2)(NMe2) + NH2⁻ (X = NH2, amido)", "ωB97M-V": 3.58, "PBE0-D3(BJ)": 3.82, "r²SCAN-D4": 4.08, "B2GP-PLYP-D3(BJ)": 3.63, "CCSD(T)": 3.44}, {"member": "e⁻ + Hf(NMe2)(OH)2 → Hf(NMe2)(OH) + OH⁻ (X = OH, hydroxo)", "ωB97M-V": 3.7, "PBE0-D3(BJ)": 3.92, "r²SCAN-D4": 4.24, "B2GP-PLYP-D3(BJ)": 3.74, "CCSD(T)": 3.61}], "agreement": {"margin": 0.05, "all methods": {"on_each_member's_sign": {"agree": 4, "disagree": 0}, "on_each_pair's_order": {"agree": 6, "disagree": 0}}, "PBE0-D3(BJ) against ωB97M-V": {"on_each_member's_sign": {"agree": 4, "disagree": 0}, "on_each_pair's_order": {"agree": 6, "disagree": 0}, "mean_difference": 0.232, "mean_absolute_difference_as_percent_of_the_mean_size": 7.6, "mean_absolute_difference_in_changes_between_members_as_percent_of_their_mean_size": 1.7}, "r²SCAN-D4 against ωB97M-V": {"on_each_member's_sign": {"agree": 4, "disagree": 0}, "on_each_pair's_order": {"agree": 6, "disagree": 0}, "mean_difference": 0.49, "mean_absolute_difference_as_percent_of_the_mean_size": 16.1, "mean_absolute_difference_in_changes_between_members_as_percent_of_their_mean_size": 11.5}, "B2GP-PLYP-D3(BJ) against ωB97M-V": {"on_each_member's_sign": {"agree": 4, "disagree": 0}, "on_each_pair's_order": {"agree": 6, "disagree": 0}, "mean_difference": 0.065, "mean_absolute_difference_as_percent_of_the_mean_size": 2.1, "mean_absolute_difference_in_changes_between_members_as_percent_of_their_mean_size": 4.2}, "CCSD(T) against ωB97M-V": {"on_each_member's_sign": {"agree": 4, "disagree": 0}, "on_each_pair's_order": {"agree": 6, "disagree": 0}, "mean_difference": -0.08, "mean_absolute_difference_as_percent_of_the_mean_size": 2.6, "mean_absolute_difference_in_changes_between_members_as_percent_of_their_mean_size": 5.8}}}, {"quantity": "the threshold at 0 K of dissociative ionisation, in eV", "methods_and_checks": ["A threshold is the least energy that an electron has to bring for the parts at rest, with no barrier or resonance calculated, and a negative one means that the step gives out energy. Single points in PySCF, in a triple-zeta basis with diffuse functions (quadruple zeta for CCSD(T)), on ωB97X-D3(BJ) structures, with a shared spin–orbit shift and, unless the value is vertical, zero-point energy. A member may never have been made. Each ion has the lowest form that any start reached. Other isomers weren't searched for, and may lie lower. The check that follows covers only the members that are marked as within it. On 16 measured thresholds of dissociative ionisation (of halomethanes, three hydrides and three carbonyls), ωB97M-V is off by a mean of 0.25 eV (2.1%), which passes the limit of 3% that was set beforehand, as do its trends."], "members": [{"member": "e⁻ + HfF2(NMe2) → HfF(NMe2)⁺ + F + 2 e⁻ (X = F)", "ωB97M-V": 13.28, "PBE0-D3(BJ)": 13.11, "r²SCAN-D4": 13.31, "B2GP-PLYP-D3(BJ)": 13.19, "CCSD(T)": 13.3}, {"member": "e⁻ + HfCl2(NMe2) → HfCl(NMe2)⁺ + Cl + 2 e⁻ (X = Cl)", "ωB97M-V": 11.81, "PBE0-D3(BJ)": 11.7, "r²SCAN-D4": 11.83, "B2GP-PLYP-D3(BJ)": 11.7, "CCSD(T)": 11.79}, {"member": "e⁻ + Hf(NH2)2(NMe2) → Hf(NH2)(NMe2)⁺ + NH2 + 2 e⁻ (X = NH2, amido)", "ωB97M-V": 10.37, "PBE0-D3(BJ)": 10.22, "r²SCAN-D4": 10.27, "B2GP-PLYP-D3(BJ)": 10.25, "CCSD(T)": 10.37}, {"member": "e⁻ + Hf(NMe2)(OH)2 → Hf(NMe2)(OH)⁺ + OH + 2 e⁻ (X = OH, hydroxo)", "ωB97M-V": 11.58, "PBE0-D3(BJ)": 11.39, "r²SCAN-D4": 11.51, "B2GP-PLYP-D3(BJ)": 11.51, "CCSD(T)": 11.62}], "agreement": {"margin": 0.05, "all methods": {"on_each_member's_sign": {"agree": 4, "disagree": 0}, "on_each_pair's_order": {"agree": 6, "disagree": 0}}, "PBE0-D3(BJ) against ωB97M-V": {"on_each_member's_sign": {"agree": 4, "disagree": 0}, "on_each_pair's_order": {"agree": 6, "disagree": 0}, "mean_difference": -0.155, "mean_absolute_difference_as_percent_of_the_mean_size": 1.3, "mean_absolute_difference_in_changes_between_members_as_percent_of_their_mean_size": 2.9}, "r²SCAN-D4 against ωB97M-V": {"on_each_member's_sign": {"agree": 4, "disagree": 0}, "on_each_pair's_order": {"agree": 6, "disagree": 0}, "mean_difference": -0.03, "mean_absolute_difference_as_percent_of_the_mean_size": 0.5, "mean_absolute_difference_in_changes_between_members_as_percent_of_their_mean_size": 5.4}, "B2GP-PLYP-D3(BJ) against ωB97M-V": {"on_each_member's_sign": {"agree": 4, "disagree": 0}, "on_each_pair's_order": {"agree": 6, "disagree": 0}, "mean_difference": -0.0975, "mean_absolute_difference_as_percent_of_the_mean_size": 0.8, "mean_absolute_difference_in_changes_between_members_as_percent_of_their_mean_size": 1.9}, "CCSD(T) against ωB97M-V": {"on_each_member's_sign": {"agree": 4, "disagree": 0}, "on_each_pair's_order": {"agree": 6, "disagree": 0}, "mean_difference": 0.01, "mean_absolute_difference_as_percent_of_the_mean_size": 0.2, "mean_absolute_difference_in_changes_between_members_as_percent_of_their_mean_size": 2.2}}}, {"quantity": "the threshold at 0 K of dissociative attachment, with the electron on what remains, in eV", "methods_and_checks": ["A threshold is the least energy that an electron has to bring for the parts at rest, with no barrier or resonance calculated, and a negative one means that the step gives out energy. Single points in PySCF, in a triple-zeta basis with diffuse functions (quadruple zeta for CCSD(T)), on ωB97X-D3(BJ) structures, with a shared spin–orbit shift and, unless the value is vertical, zero-point energy. A member may never have been made. Each ion has the lowest form that any start reached. Other isomers weren't searched for, and may lie lower. Thresholds of attachment aren't checked against measurements."], "members": [{"member": "e⁻ + HfF2(NMe2) → HfF(NMe2)⁻ + F (X = F)", "ωB97M-V": 6.37, "PBE0-D3(BJ)": 6.33, "r²SCAN-D4": 6.59, "B2GP-PLYP-D3(BJ)": 6.42, "CCSD(T)": 6.32}, {"member": "e⁻ + HfCl2(NMe2) → HfCl(NMe2)⁻ + Cl (X = Cl)", "ωB97M-V": 4.61, "PBE0-D3(BJ)": 4.7, "r²SCAN-D4": 4.89, "B2GP-PLYP-D3(BJ)": 4.65, "CCSD(T)": 4.53}, {"member": "e⁻ + Hf(NH2)2(NMe2) → Hf(NH2)(NMe2)⁻ + NH2 (X = NH2, amido)", "ωB97M-V": 4.24, "PBE0-D3(BJ)": 4.18, "r²SCAN-D4": 4.23, "B2GP-PLYP-D3(BJ)": 4.25, "CCSD(T)": 4.11}, {"member": "e⁻ + Hf(NMe2)(OH)2 → Hf(NMe2)(OH)⁻ + OH (X = OH, hydroxo)", "ωB97M-V": 5.36, "PBE0-D3(BJ)": 5.26, "r²SCAN-D4": 5.41, "B2GP-PLYP-D3(BJ)": 5.42, "CCSD(T)": 5.3}], "agreement": {"margin": 0.05, "all methods": {"on_each_member's_sign": {"agree": 4, "disagree": 0}, "on_each_pair's_order": {"agree": 6, "disagree": 0}}, "PBE0-D3(BJ) against ωB97M-V": {"on_each_member's_sign": {"agree": 4, "disagree": 0}, "on_each_pair's_order": {"agree": 6, "disagree": 0}, "mean_difference": -0.0275, "mean_absolute_difference_as_percent_of_the_mean_size": 1.4, "mean_absolute_difference_in_changes_between_members_as_percent_of_their_mean_size": 8.3}, "r²SCAN-D4 against ωB97M-V": {"on_each_member's_sign": {"agree": 4, "disagree": 0}, "on_each_pair's_order": {"agree": 6, "disagree": 0}, "mean_difference": 0.135, "mean_absolute_difference_as_percent_of_the_mean_size": 2.7, "mean_absolute_difference_in_changes_between_members_as_percent_of_their_mean_size": 14.6}, "B2GP-PLYP-D3(BJ) against ωB97M-V": {"on_each_member's_sign": {"agree": 4, "disagree": 0}, "on_each_pair's_order": {"agree": 6, "disagree": 0}, "mean_difference": 0.04, "mean_absolute_difference_as_percent_of_the_mean_size": 0.8, "mean_absolute_difference_in_changes_between_members_as_percent_of_their_mean_size": 2.2}, "CCSD(T) against ωB97M-V": {"on_each_member's_sign": {"agree": 4, "disagree": 0}, "on_each_pair's_order": {"agree": 6, "disagree": 0}, "mean_difference": -0.08, "mean_absolute_difference_as_percent_of_the_mean_size": 1.6, "mean_absolute_difference_in_changes_between_members_as_percent_of_their_mean_size": 3.6}}}]}